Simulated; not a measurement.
{"formula": "Ag2CdSnS4", "space_group": "Pmn2_1", "property": "refractive index and optical absorption", "method": {"name": "r²SCAN+rVV10 by independent particles, moved to HSE06's gap, without excitons, local fields, phonons or spin–orbit coupling", "program": "dft", "known_error": "In our tests on 54 crystals with direct gaps over 1.2 eV, it missed the refractive index measured below the gap by 3% on average, while Abbe numbers were about a quarter too high, and absorption near the edge was often only half the measured."}, "notes": ["The onsets share the error of HSE06's gap. In our tests on 80 compounds of Cu or Ag, HSE06 missed the measured gap by 0.35 eV on average, and was usually too narrow.", "The remaining notes are on the crystal's structure and ground state.", "r²SCAN+rVV10 puts Cu's and Ag's filled d levels too high, so such a compound's gap is typically 0.6 to 1.1 eV too narrow, and can close."], "values": {"refractive_index_at_long_wavelengths": 2.49, "electronic_permittivity": 6.22, "refractive_index_at_589_nm": 2.67, "refractive_index_at_589_nm_by_polarisation": {"along a": 2.53, "along b": 2.74, "along c": 2.73}, "birefringence_at_long_wavelengths": 0.075, "birefringence_at_589_nm": 0.205, "abbe_number": null, "onset_of_direct_absorption_at_1_per_μm_eV": 1.53, "onset_above_band_gap_eV": 0.12, "onset_of_direct_absorption_at_10_per_μm_eV": 2.81, "direct_absorption_at_589_nm_per_μm": 5.8, "efficiency_of_an_ideal_solar_cell_0.5_μm_thick_by_direct_absorption_percent": 29.4}, "structure": {"cell": {"a": 7.993, "b": 7.169, "c": 6.752}, "sites": [["Ag", "4b", 0.2461, 0.1727, 0], ["Cd", "2a", 0, 0.3463, 0.4821], ["Sn", "2a", 0, 0.6691, 0.9857], ["S", "2a", 0, 0.3555, 0.8596], ["S", "2a", 0, 0.6725, 0.3424], ["S", "4b", 0.2433, 0.838, 0.8715]], "relaxed_in": "r²SCAN+rVV10", "starting_structure": "a calculated one from the Open Quantum Materials Database"}, "ground_state": {"method": "r²SCAN+rVV10", "program": "dft", "energy_above_hull_meV_per_atom": 8, "magnetic_order": "none"}, "notes_on_the_results": {"notes": ["Every transition is moved up by 0.70 eV, which makes the least direct gap 1.41 eV, as in HSE06. That is also its band gap.", "The transition across r²SCAN+rVV10's least direct gap, at Γ, is allowed: its Kane energy 2|p|²/m is 1.36 eV, as a mean over polarisations (4.1 along a, 0.00 along b and 0.00 along c).", "Some polarisation reaches 1 per μm at 1.42 eV, and at 1.67 eV all of them do, a spread of 0.25 eV. By axis, it is first reached at 1.42 eV along a, 1.67 eV along b and 1.62 eV along c.", "Up to 8 eV, the mean ε₂, smoothed, has peaks of 6.4 at 5.5 eV and 7.4 at 7.5 eV.", "Light of 589 nm lies above the direct gap, so the index there is the real part of a complex one, which we haven't tested and which can change fast with the wavelength. The mean index doesn't rise from 656 nm to 486, where it is 2.70 and 2.66, so it has no Abbe number.", "Sunlight (AM1.5G) offers 32.4 mA/cm² above the band gap of 1.41 eV, of which a film 500 nm thick on a mirror, with no reflection at its front, absorbs 28.8. With only the radiative loss of a perfect absorber with that gap, a film's efficiency would be 29.4%."]}, "run_times": {"this_property": ["HSE06 single point with band energies (16 atoms, 54 k-points, bands at 4 k-points): 73 s on 16 vCPUs (AMD EPYC).", "r²SCAN+rVV10 single point with independent-particle optics (16 atoms, 96 k-points, 72 empty bands): 19 min on 4 vCPUs (AMD EPYC).", "r²SCAN+rVV10 single point with independent-particle optics (16 atoms, 96 k-points, 1 k-point for the optics, 24 empty bands): 21 s on 16 vCPUs (AMD EPYC).", "Together these used 1.7 vCPU-hours."]}}